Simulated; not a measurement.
{"formula": "Li3HF2", "space_group": "P3m1", "property": "Bader charges", "method": {"name": "r²SCAN, with Bader's analysis of the density", "program": "our DFT code", "known_error": "In our tests on over 100 crystals, our DFT code's and VASP's mean charges of an element differed by 0.01 e in the median, and by about 0.3 e at most, in perchlorates, where our DFT code's match a calculation with all the electrons."}, "notes": ["A Bader charge is not an oxidation state: in a salt it's usually smaller, and in an alloy it also counts how the atoms share the space.", "Our own script averages the atoms' charges, and gives any maximum of the density on a bond between two like atoms of a non-metal or metalloid to those atoms.", "The remaining notes are on the crystal's structure and ground state.", "The gap in r²SCAN is typically 20 to 30% too narrow, by our tests."], "values": {"mean_charges_e": {"Li": 0.89, "H": -0.85, "F": -0.92}, "mean_basin_volumes_Å3": {"Li": 3.2, "H": 16.1, "F": 17.0}}, "structure": {"cell": {"a": 3.036, "c": 7.477}, "sites": [["Li", "1a", 0, 0, 0], ["Li", "1b", "1/3", "2/3", 0.3372], ["Li", "1c", "2/3", "1/3", 0.6674], ["H", "1a", 0, 0, 0.2524], ["F", "1b", "1/3", "2/3", 0.5849], ["F", "1c", "2/3", "1/3", 0.9156]], "relaxed_in": "r²SCAN", "starting_structure": "a calculated one from the Alexandria database"}, "ground_state": {"method": "r²SCAN", "program": "our DFT code", "energy_above_hull_meV_per_atom": 53, "magnetic_order": "none"}, "run_times": {"this_property": ["Our DFT code, r²SCAN single point with Bader charges (6 atoms, 576 k-points): 7 s on 4 vCPUs (Intel Xeon)."]}}